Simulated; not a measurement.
{"formula": "LaCo2Cu", "space_group": "R3m", "property": "orbital make-up of the electronic states", "method": {"name": "r²SCAN, with Löwdin's projections of the states", "program": "our DFT code", "known_error": "In our tests on 61 crystals, our DFT code and VASP agreed within 0.05 eV on a centre and 1 point on a share nine times in ten, but another choice of orbitals often changes a share by 10 to 60% of itself, and typically moves a centre by 0.1 eV, or by 0.3 for an early metal's d and 0.7 for a metal's p."}, "notes": ["Our DFT code projects the states on free atoms' orbitals, made orthogonal by Löwdin's method, and our own script averages over energy, so counts and shares are approximate.", "A shell's centre is the mean energy of the middle 80% of its filled states, over all its element's atoms, and its marks are the means around their 10% and 90% points. Its count includes its share of the bonds, so a formally empty shell has one too.", "Energies are from the Fermi level, and states are counted down to −12 eV, or −17 for La 5d. A shell may have gaps between its marks, so its centre is a mean and needn't be a level. Weight in a distant band can pull a mark far out, and the centre too.", "Densities of states are of both spins, and are converged to about 5%, except beside narrow peaks and in dips. Those at the Fermi level are averaged over about 0.1 eV, so beside a steep edge they take in its tail.", "The rest of the states lies in shells that aren't named, such as most elements' outer s, or in no orbital, as between the atoms. Most metals' empty p shells aren't projected on, so their neighbours' counts and shares take in part of that weight.", "The d shell of La is wide enough to take in part of the neighbours' states, so its weight in the filled states and at the Fermi level can be too high.", "The f shell of La is empty in the free atom, so its count is mixed in from other states, and its weight in the filled states and at the Fermi level depends much on the projection.", "The remaining notes are on the crystal's structure and ground state.", "r²SCAN puts the magnetic metals Cr, Fe and Co too low in energy beside many of their compounds, so one that has been made can seem unstable, most of all where that element is among its competing phases.", "r²SCAN can give a metal moments that are too large, or that the real one lacks, and can choose the wrong order."], "structure": {"cell": {"a": 4.072, "c": 15.093}, "sites": [["La", "3a", 0, 0, 0], ["Co", "3a", 0, 0, 0.193], ["Co", "3a", 0, 0, 0.5116], ["Cu", "3a", 0, 0, 0.8035]], "relaxed_in": "r²SCAN", "starting_structure": "a calculated one from the Alexandria database"}, "values": {"filled_shells": {"La 5d": {"electrons_per_atom": 2.3, "centre_eV": -2.2, "lower_mark_eV": -4.8, "upper_mark_eV": -0.4}, "La 4f": {"electrons_per_atom": 0.2, "centre_eV": -1.78, "lower_mark_eV": -3.9, "upper_mark_eV": -0.3}, "Co 3d": {"electrons_per_atom": 7.8, "centre_eV": -2.3, "lower_mark_eV": -4.1, "upper_mark_eV": -0.9}, "Cu 3d": {"electrons_per_atom": 9.7, "centre_eV": -3.3, "lower_mark_eV": -4.2, "upper_mark_eV": -1.9}}, "states_at_the_fermi_level_per_eV_per_atom": 0.67, "mean_states_per_eV_per_atom_in_ranges_from_the_fermi_level": {"−1.5 to 0 eV": 1.15, "−0.3 to 0 eV": 0.61, "0 to 0.3 eV": 0.56, "0 to 1.5 eV": 0.99}, "shares_at_the_fermi_level_percent": {"Co 3d": 43, "La 5d": 25, "Cu 3d": 5, "La 4f": 3, "the rest": 25}, "states_at_the_fermi_level_per_eV_per_atom_of_its_element": {"La 5d": 0.66, "La 4f": 0.074, "Co 3d": 0.58, "Cu 3d": 0.13}}, "ground_state": {"method": "r²SCAN", "program": "our DFT code", "energy_above_hull_meV_per_atom": 70, "magnetic_order": "antiferromagnetic"}, "notes_on_the_results": {"notes": ["Within 1.5 eV of the Fermi level the density of states, per eV and atom and averaged over about 0.1 eV, is highest (1.91) at the lower end of that range. Within 1.5 eV of the Fermi level it is lowest (0.42) at −0.30 eV."]}, "run_times": {"this_property": ["Our DFT code, r²SCAN single point with density of states (8 atoms, 10×10×10 k-mesh, 19×19×19 k-mesh for the density of states, spin-polarised): 63 s on 16 vCPUs (AMD EPYC)."]}}